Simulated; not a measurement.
{"formula": "Sr3CaIrO6", "space_group": "R-3c", "property": "surface energy and band edges", "of": {"face": "(1 0 -1 1)", "terminations": ["O, with SrCa at 0.26 Å beneath it as cut", "Sr, with O at 0.23 Å beneath it as cut"]}, "method": {"name": "r²SCAN on a slab", "program": "dft", "known_error": "Magnets with a gap are untested, and on ten faces of other crystals ionisation energies were on average 0.8 eV too low in r²SCAN and 0.4 eV off in HSE06, and up to 1.7 and 1.1 too low."}, "notes": ["The slab was started in the crystal's magnetic order, and no other was tried at the face.", "The moments are sizes, for each element's outermost atoms, however deep those lie. Each is within a sphere whose radius is about 0.4 of its atom's shortest bond, so a change in that bond at the face changes the value by that alone.", "The cut breaks 21.8 Sr–O (2.52 to 2.79 Å), 4.4 Ca–O (2.34 to 2.35 Å) and 2.2 Ir–O (2.08 Å) bonds per nm², for the two new faces together.", "The slab's two sides differ, so its energy and stress are their means, and any pair of numbers is in the order of the terminations.", "The slab's atoms weren't shaken in DFT, so any distortion that orders the orbitals at the face may have been missed. In our tests with a U on six faces whose ions have a choice of orbitals, shaking lowered two surface energies, by 12 and 23%.", "The slab is bare and stoichiometric. A learned potential (PET-OMat) chose its cut and starting positions, from which r²SCAN relaxed it, with its middle held. A reconstruction may have been missed.", "The values leave out spin–orbit coupling.", "The remaining notes are on the crystal's structure and ground state.", "The magnetic orders were compared without spin–orbit coupling, which is strong on Ir, and can change which is lowest.", "r²SCAN can choose the wrong magnetic order, or give one to a crystal that really has none."], "caution": "The crystal's structure or ground state is in some doubt; see the notes after the results.", "structure": {"cell": {"a": 9.743, "c": 11.459}, "sites": [["Sr", "18e", 0.3639, 0, 0.25], ["Ca", "6a", 0, 0, 0.25], ["Ir", "6b", 0, 0, 0], ["O", "36f", 0.0239, 0.1798, 0.3946]], "relaxed_in": "r²SCAN", "starting_structure": "a calculated one from the Materials Project", "slab": {"atoms": 66, "thickness_A": 20.5, "surface_cell": {"a": 6.77, "b": 6.77, "gamma": 91.4}}}, "values": {"mean_surface_energy_J_per_m2": 1.25, "ionisation_energy_eV": [2.51, 3.14], "electron_affinity_eV": [2.37, 3.01], "mean_tensile_surface_stress_averaged_over_directions_N_per_m": 0.3, "outer_atoms_move_out_from_slab_middle_A": [{"O": -0.12}, {"Sr": -0.25}], "moment_within_spheres_of_topmost_atoms_μB": [{"Ir": 0.47}, {"Ir": 0.43}], "their_moment_within_spheres_in_the_crystal_μB": [{"Ir": 0.47}, {"Ir": 0.47}]}, "ground_state": {"method": "r²SCAN", "program": "dft", "energy_above_hull_meV_per_atom": 0, "magnetic_order": "ferromagnetic"}, "notes_on_the_results": {"notes": ["A calculation of the band edges in HSE06 failed, since the slab's spins changed in one of its runs.", "The remaining notes are on the crystal's structure and ground state.", "A distortion to a lower symmetry strains the crystal by up to 0.8% and shifts atoms by up to 0.03 Å, which is averaged out in the structure that is given.", "Without a U, the gap in r²SCAN of a compound with moments on an open d shell can be several times too narrow."]}, "run_times": {"this_property": ["The learned potential PET-OMat, first guess at the structure, which DFT may not use (22 atoms): 10 s on 4 vCPUs (Intel Xeon).", "The learned potential PET-OMat, screening and relaxations of candidate slabs, 4 runs: from 72 s (at most 96 atoms, 1 face) to 4.1 min (at most 96 atoms, 10 faces) on 16 vCPUs, summing to 9.5 min.", "r²SCAN relaxation in a fixed cell, 7 runs (spin-polarised, cell with vacuum): from 2.4 min (66 atoms, 12 k-points, 6 steps) to 15 min (110 atoms, 16 k-points, 7 steps) on 16 vCPUs (AMD EPYC), summing to 39 min.", "r²SCAN single point, 16 runs (spin-polarised): from 17 s (22 atoms, 5×5×5 k-mesh) to 11 min (66 atoms, 36 k-points, cell with vacuum) on 16 vCPUs, summing to 55 min.", "r²SCAN single point, 2 runs (110 atoms, 36 k-points, spin-polarised, cell with vacuum): 13 to 14 min each on 32 vCPUs (AMD EPYC).", "r²SCAN single point with band energies, 3 runs (spin-polarised): from 15 s (22 atoms, 54 k-points, bands at 1 k-point) to 5.9 min (110 atoms, 15 k-points, bands at 17 k-points, cell with vacuum) on 16 vCPUs (AMD EPYC), summing to 12 min.", "r²SCAN single point with band energies (22 atoms, 3×3×3 k-mesh, bands at 1 k-point, spin-polarised): 26 s on 4 vCPUs (AMD EPYC).", "r²SCAN single point with band energies (110 atoms, 36 k-points, bands at 14 k-points, spin-polarised, cell with vacuum): 16 min on 32 vCPUs (AMD EPYC).", "HSE06 single point with band energies (22 atoms, 3×3×3 k-mesh, bands at 6 k-points, spin-polarised): 1.7 min on 16 vCPUs (AMD EPYC).", "HSE06 single point, unfinished (66 atoms, 6 k-points, spin-polarised, cell with vacuum): 5.1 h on 16 vCPUs (AMD EPYC).", "HSE06 single point (44 atoms, 9 k-points, spin-polarised, cell with vacuum): 48 min on 16 vCPUs (AMD EPYC).", "HSE06 single point (66 atoms, 9 k-points, spin-polarised, cell with vacuum): 2.9 h on 32 vCPUs (AMD EPYC).", "Together these used 242 vCPU-hours.", "These runs were for 3 cuts of its faces together."]}}